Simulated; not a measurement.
{"formula": "Ag5ScSe4", "space_group": "C2/m", "property": "relaxed structure and formation energy", "method": {"name": "r²SCAN", "program": "dft", "known_error": "On compounds other than oxides and halides in our tests, it missed measured formation enthalpies by 0.06 eV per atom and volumes by 1.6% on average. Its competing phases and elements may have used any of our builds. Put on one zero, their energies agreed within 0.13 meV per atom in nine of ten, but about one magnetic run in fifty ended in another state."}, "notes": ["A learned potential took the relaxation's first steps, and DFT finished it. No distortion of lower symmetry was looked for, except any that an order of spins or orbitals brings, so the crystal may be unstable against one.", "The hull is built from a list of measured and predicted phases of these elements, in the same method. Most of those were relaxed by a learned potential and then loosely by DFT, which in a few left the potential's cell as it was.", "In our tests the cohesive energies of 22 transition metals missed by 0.4 eV per atom on average, and a compound carries its elements' errors in proportion.", "A label such as Ag1 counts that element's sites, in the structure's order.", "The formation energy is relative to fcc Ag, hcp Sc (ferromagnetic in r²SCAN, unlike the real metal; the moments lower that metal by about 40 meV per Sc atom) and trigonal Se.", "Our list of phases has no other structure of this formula, so none was compared.", "r²SCAN puts Cu's and Ag's filled d levels too high, so such a compound's gap is typically 0.6 to 1.1 eV too narrow, and can close."], "caution": "Some of these results are doubtful; see the notes after them.", "values": {"formation_energy_eV_per_atom": -0.529, "energy_above_hull_meV_per_atom": 63, "cohesive_energy_eV_per_atom": 3.38, "band_gap_eV": 0.0, "states_at_fermi_level_per_eV_per_atom": 0.04, "unenhanced_sommerfeld_coefficient_mJ_per_K2_per_mol_of_atoms": 0.1, "density_g_per_cm3": 7.04, "volume_Å3_per_atom": 21.23, "magnetic_order": "none", "dimensions_of_bonding": 3, "is_polar": false, "nearest_neighbours_Å": {"Ag–Se": 2.6, "Sc–Se": 2.72}, "neighbours": {"Ag1": "6 Se (4 at 2.79 and 2 at 2.89 Å) and 2 Sc at 3.33 Å [AgSe₆ octahedron, angles 84 to 96°]", "Ag2": "3 Se (1 at 2.73 and 2 at 2.77 Å) and 5 Ag (1 at 2.91, 2 at 2.93 and 2 at 3.00 Å)", "Ag3": "4 Se (1 at 2.60, 1 at 2.61 and 2 at 2.97 Å) and 3 Ag (1 at 2.91 and 2 at 2.93 Å) [AgSe₄, with angles of 84, 98, 100 and 155°]", "Sc": "6 Se (4 at 2.72 and 2 at 2.80 Å) and 2 Ag at 3.33 Å [ScSe₆ octahedron, angles 86 to 94°]", "Se1": "6 Ag at 2.61 to 2.97 Å and 1 Sc at 2.80 Å", "Se2": "4 Ag (1 at 2.60, 1 at 2.73 and 2 at 2.79 Å) and 2 Sc at 2.72 Å"}, "shortest_distances_of_other_pairs_Å": {"Sc–Sc": 3.98}, "lowest_mixture_of_other_formulas": [{"formula": "Ag2Se", "space_group": "P2_12_12_1", "share_of_atoms": 0.6, "formation_energy_eV_per_atom": -0.132, "structure_is_from": "the Materials Project"}, {"formula": "AgScSe2", "space_group": "P-3m1", "share_of_atoms": 0.4, "formation_energy_eV_per_atom": -1.281, "structure_is_from": "the Materials Project"}], "energy_above_that_mixture_meV_per_atom": 63}, "structure": {"cell": {"a": 16.426, "b": 3.983, "c": 6.654, "beta": 102.7}, "sites": [["Ag", "2a", 0, 0, 0], ["Ag", "4i", 0.2997, 0, 0.4084], ["Ag", "4i", 0.3055, 0, 0.8489], ["Sc", "2c", 0, 0, 0.5], ["Se", "4i", 0.1441, 0, 0.8166], ["Se", "4i", 0.4421, 0, 0.7108]], "relaxed_in": "r²SCAN", "before_relaxation": {"source": "a calculated one from the Alexandria database", "space_group": "C2/m", "cell": {"a": 16.592, "b": 4.003, "c": 6.677, "beta": 102.07}, "sites": [["Ag", "2a", 0, 0, 0], ["Ag", "4i", 0.3021, 0, 0.4098], ["Ag", "4i", 0.3048, 0, 0.8532], ["Sc", "2c", 0, 0, 0.5], ["Se", "4i", 0.1426, 0, 0.8158], ["Se", "4i", 0.4423, 0, 0.7125]]}}, "notes_on_the_results": {"notes": ["The states at the Fermi level are averaged over about 0.1 eV. Its bands overlap so little that this average may be what gives it most of them, so they and the Sommerfeld coefficient are only rough.", "Through its 6 Se, Ag1 shares faces with 2 Sc, edges with 6 Ag, and corners with 10 Ag (Ag–Se–Ag 128 to 151°) and 4 Sc. Through its 3 Se, Ag2 shares edges with 1 Ag and 2 Sc, and corners with 11 Ag (Ag–Se–Ag 66 to 145°). Through its 4 Se, Ag3 shares edges with 5 Ag, and corners with 8 Ag (Ag–Se–Ag 66 to 151°) and 5 Sc. Through its 6 Se, Sc shares faces with 2 Ag, edges with 4 Ag and 2 Sc, and corners with 14 Ag.", "No lower state came from starting with parallel spins.", "It has no gap, as the valence and conduction bands overlap, by at least 0.16 eV."]}, "run_times": {"relaxation_and_ground_state": ["The learned potential PET-MAD, first guess at the structure, which DFT may not use (10 atoms): 11 s on 4 vCPUs (AMD EPYC).", "r²SCAN single point, 2 runs (10 atoms): 11 s (200 k-points, light settings) and 13 s (48 k-points, spin-polarised) on 4 vCPUs (AMD EPYC).", "r²SCAN single point, 3 runs (10 atoms): from 9 s to 12 s (both of those: 200 k-points, spin-polarised, light settings) on 16 vCPUs (AMD EPYC), summing to 30 s.", "r²SCAN relaxation (10 atoms, 200 k-points, 7 steps): 16 s on 16 vCPUs (AMD EPYC).", "r²SCAN single point with band energies (10 atoms, 200 k-points, bands at 296 k-points): 14 s on 16 vCPUs (AMD EPYC).", "r²SCAN single point with band energies (10 atoms, 200 k-points, bands at 11 k-points): 18 s on 4 vCPUs (AMD EPYC).", "Together these used 20 vCPU-minutes."]}}